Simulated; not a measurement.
{"material": "amorphous Hf₃₅La₂₅Y₂₅Ti₁₅ oxide", "nominal_atomic_percent": {"Hf": 12.73, "La": 9.09, "O": 63.64, "Ti": 5.45, "Y": 9.09}, "how_its_cells_were_made": "The learned potential PET-MAD-S 1.6 cooled 6 melts of about 100 atoms (starting temperature 4300 to 4500 K) at 95 to 280 K/ps, with its pressure corrected to DFT's, to 45% of their starting temperature, and then to 300 K in a few ps. VASP, in r²SCAN+rVV10 without spin, then relaxed each glass's atoms and volume at 0 K. Springs kept the hot anions from pairing. So fast a quench leaves more disorder than a real glass has, and the composition may really crystallise or unmix.", "cell": "Number 1 of 6. One cell's values scatter about the glass's.", "atoms_in_the_cell": {"Hf": 13, "La": 9, "O": 63, "Ti": 5, "Y": 9}, "structure": {"method": "A learned potential's quench, last relaxed in r²SCAN+rVV10 by our DFT code.", "cubic_cell_side_angstrom": 11.047, "positions_angstrom": {"Hf": [[7.05, 3.38, 9.64], [8.27, 5.85, 7.64], [5.09, 2.43, 7.4], [2.23, 4.09, 5.49], [8.81, 8.47, 2.16], [7.16, 10.76, 7.38], [4.41, 5.84, 3.83], [10.61, 10.9, 0.9], [8.74, 3.02, 1.16], [0.28, 6.45, 7.99], [4.58, 8.9, 1.66], [8.47, 0.64, 3.86], [1.16, 7.69, 2.72]], "La": [[3.07, 6.41, 10.77], [10.36, 2.22, 8.98], [10.17, 9.52, 5.97], [2.67, 0.71, 10.99], [1.74, 10.86, 3.66], [10.25, 5.86, 0.2], [1.59, 3.57, 2.0], [6.87, 0.24, 0.64], [9.33, 5.49, 4.27]], "O": [[6.56, 10.09, 9.3], [4.83, 0.34, 7.16], [9.77, 6.62, 6.53], [10.24, 6.97, 2.55], [10.46, 0.21, 9.99], [4.81, 9.37, 3.79], [1.32, 5.63, 6.45], [4.72, 6.86, 2.06], [5.29, 4.93, 10.96], [4.51, 8.18, 10.76], [7.03, 1.71, 8.02], [8.03, 4.59, 10.86], [1.03, 1.16, 1.74], [1.61, 1.98, 5.29], [0.78, 8.25, 7.29], [4.62, 10.68, 0.63], [10.59, 0.5, 4.4], [10.73, 9.42, 2.27], [6.61, 9.08, 2.06], [9.52, 6.73, 9.09], [2.91, 10.01, 5.78], [5.81, 2.61, 5.61], [1.72, 2.0, 9.07], [8.79, 9.78, 0.48], [6.01, 4.16, 7.99], [0.3, 11.01, 7.34], [1.22, 9.99, 0.15], [2.74, 3.82, 10.83], [5.54, 7.15, 4.97], [3.23, 3.98, 3.74], [3.82, 5.38, 5.77], [6.69, 0.91, 3.1], [6.42, 2.74, 0.93], [3.12, 3.04, 7.18], [6.86, 7.06, 8.32], [2.47, 6.68, 3.88], [3.89, 7.91, 7.58], [0.61, 4.54, 8.99], [5.8, 4.6, 3.13], [2.61, 9.01, 2.2], [9.11, 1.1, 1.88], [0.99, 7.25, 9.76], [6.33, 9.66, 5.82], [2.68, 10.48, 8.93], [8.61, 4.65, 2.26], [3.77, 2.39, 1.62], [4.95, 2.35, 9.7], [1.41, 6.0, 1.4], [7.66, 7.17, 3.39], [8.26, 0.59, 5.92], [8.59, 3.97, 8.34], [8.98, 2.66, 4.28], [0.88, 8.69, 4.51], [7.71, 5.06, 5.9], [3.96, 0.83, 4.31], [8.7, 9.56, 7.85], [8.41, 9.6, 3.95], [0.43, 3.96, 4.21], [3.35, 5.3, 8.69], [8.27, 7.22, 0.59], [8.31, 1.98, 10.39], [10.56, 3.45, 0.54], [10.27, 2.75, 6.62]], "Ti": [[6.5, 8.53, 4.17], [4.68, 3.26, 0.25], [10.8, 2.32, 4.99], [2.29, 3.83, 8.99], [4.58, 10.53, 5.29]], "Y": [[6.78, 5.75, 1.47], [4.5, 9.38, 8.95], [5.2, 2.5, 3.41], [2.23, 0.78, 7.19], [8.04, 8.43, 9.7], [7.95, 2.91, 6.31], [5.03, 6.11, 7.37], [0.69, 9.58, 9.14], [2.42, 7.71, 5.89]]}}, "density": {"method": "The volume that VASP's r²SCAN+rVV10 gave after the learned potential's quench.", "known_error": "It was 4% from the measured density (root mean square) in 45 oxide glasses and dense films.", "g_per_cm3": 6.92}, "thermal_conductivity": {"method": "Calculated by the harmonic theory of Allen and Feldman, in r²SCAN+rVV10 without spin, by our plane-wave PAW DFT code. That relaxed the cell's atoms again at its volume, to 0.003 eV/Å, and found its force constants by perturbation theory, at 500 eV and Γ. They were interpolated to 4×4×4 wavevectors, with the long-ranged forces of the Born charges. A mode's diffusivity sums its couplings to the others by the heat flux, and we gave that sum's delta function a Gaussian's standard deviation of 1 meV, which is four spacings of the lower half of the modes. The modes have Bose–Einstein statistics, and the structure is frozen at every temperature. Anharmonicity, the long free paths of sound waves, any electrons' heat and a film's interfaces are left out.", "known_error": "It usually reads low, and it failed its check on films. For about 55 bulk oxide glasses at room temperature, it gave a median 0.8 of the measured value, and 0.65 to 1.1 for eight in ten. About a quarter of those were measured as diffusivities, which we multiplied by our own heat capacities. For 19 oxide and nitride films the median was 0.8 too, but that range was 0.5 to 1.6, and it predicted the changes between one laboratory's films no better than assuming none. In–Zn and In–Ga–Zn oxides read 0.45 to 0.75, and no oxide of Hf or Zr could be checked. Other temperatures are nearly unchecked, and the cold values can be much lower still, as Si₃N₄'s was at 100 K.", "at_300_k_w_per_m_k": 0.782, "along_x_y_and_z_at_300_k_w_per_m_k": [0.829, 0.737, 0.781], "by_temperature_w_per_m_k": {"100 K": 0.409, "150 K": 0.556, "200 K": 0.66, "250 K": 0.732, "300 K": 0.782, "400 K": 0.843, "500 K": 0.876, "600 K": 0.895}}, "dielectric_response": {"method": "Perturbation theory in r²SCAN+rVV10 by our DFT code, on a shifted 2×2×2 mesh, with the ions' part from the harmonic modes at Γ. One soft mode can dominate that part in a cell.", "known_error": "These weren't themselves checked against measurements. In 356 oxide cells both constants were a median 2% above those of a method in VASP, whose static constant erred by about 25% against measured oxides. That one was 1.6 to 1.8 times too high for five of nine films with much La or Zr, and only 0.4 to 0.6 of the four highest measured constants, those of Nb₂O₅, SrTa₂O₆, LaLuO₃ and a bismuth borate.", "electronic_dielectric_constant": 4.3, "static_dielectric_constant": 20.5, "mean_born_charges_e": {"Hf": 4.82, "La": 4.23, "O": -2.49, "Ti": 4.29, "Y": 3.86}}, "notes_on_the_results": {"remarks": ["1 of the 6 melts showed Bragg peaks at first, and ended amorphous only when cooled again, faster."]}, "run_times": ["r²SCAN+rVV10 relaxation, perturbation theory with a field and Allen–Feldman sums in our DFT code (99 atoms): 710 s on 16 vCPUs (AMD EPYC)."]}